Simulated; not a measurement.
{"formula": "Ba7In2P2", "space_group": "Cmmm", "property": "magnetic ground state among collinear orders", "method": {"name": "r²SCAN", "program": "dft", "known_error": "On metals with no moment on V to Ni or in an f shell in our tests, it told rightly whether a magnet has a net moment or is an antiferromagnet in 4 of 7, gave moments to 7 of 18 that have no magnetic order, and made weak magnets' moments several times too large. Its competing phases and elements may have used any of our builds. Put on one zero, their energies agreed within 0.13 meV per atom in nine of ten, but about one magnetic run in fifty ended in another state."}, "notes": ["The moments are spins alone, and a site's is that within a sphere whose radius is about 0.4 of its atom's shortest bond.", "A label such as Ba1 counts that element's sites, in the structure's order.", "The polarisation is averaged over about 0.1 eV."], "caution": "Some of these results are doubtful; see the notes after them.", "structure": {"cell": {"a": 9.316, "b": 12.511, "c": 7.983}, "sites": [["Ba", "2a", 0, 0, 0], ["Ba", "4l", 0, 0.5, 0.2421], ["Ba", "8m", 0.25, 0.25, 0.2627], ["In", "4h", 0.1543, 0, 0.5], ["P", "4i", 0, 0.2863, 0]], "relaxed_in": "r²SCAN", "starting_structure": "a calculated one from the Alexandria database"}, "values": {"magnetic_order": "ferromagnetic", "kind_of_order_is_decided_in_this_method": false, "net_moment_μB_per_formula_unit": 2.79, "magnetisation_T": 0.07, "site_moments_μB": {"Ba1": 0.09, "Ba2": 0.09, "Ba3": 0.07}, "spin_polarisation_at_fermi_level_percent": 48, "list_of_orders": [{"order": "parallel spins", "energy_meV_per_magnetic_atom": 0}, {"order": "no moments", "energy_meV_per_magnetic_atom": 38}]}, "ground_state": {"method": "r²SCAN", "program": "dft", "energy_above_hull_meV_per_atom": 65}, "notes_on_the_results": {"notes": ["A rougher run with slight opposed spins ended close enough in energy to parallel spins that those may not be the lowest, so the kind of order isn't decided.", "By their coarse meshes of k-points, the list's energies can be several meV off.", "DFT often gives a metal weak moments that the real one lacks, so this one's may not be real.", "This is the lowest state found from seven collinear starts. The list's distances and energies, per Ba, are from rougher runs with fewer k-points, on the structure relaxed from parallel spins. With the two compared states relaxed and with the full k-points, the best other state lies 32 meV per Ba higher. Most of the moment lies outside the spheres of the atoms that count as magnetic, so these energies aren't couplings between those atoms' spins. One rougher run, whose opposed spins are slight within the atomic spheres, ended 7.6 meV per Ba above parallel spins, and isn't counted among the other states. So parallel spins may lead by less or not at all."]}}